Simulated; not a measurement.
{"formula": "NaBaPtH3", "space_group": "P6_3/mmc", "property": "relaxed structure and formation energy", "method": {"name": "r²SCAN", "program": "our DFT code", "known_error": "On compounds other than oxides and halides in our tests, it missed measured formation enthalpies by 0.06 eV per atom and volumes by 1.6% on average. Its competing phases and elements may have used any of our builds. Put on one zero, their energies agreed within 0.13 meV per atom in nine of ten, but about one magnetic run in fifty ended in another state."}, "notes": ["A learned potential took the relaxation's first steps, and DFT finished it. No distortion of lower symmetry was looked for, except any that an order of spins or orbitals brings, so the crystal may be unstable against one.", "The values with spin–orbit coupling rest on a further run, with no atom moved. All the others leave it out. In our tests on six compounds, our DFT code and VASP differed by 0.01 eV per atom on average in the coupling's effect on the formation energy.", "The hull is built from a list of measured and predicted phases of these elements, in the same method. Most of those were relaxed by a learned potential and then loosely by DFT, which in a few left the potential's cell as it was.", "In our tests the cohesive energies of 22 transition metals missed by 0.4 eV per atom on average, and a compound carries its elements' errors in proportion.", "The formation energy leaves out zero-point energy, which matters with so much hydrogen.", "The formation energy is relative to bcc Na, bcc Ba, fcc Pt and H₂ molecules.", "Our list of phases has no other structure of this formula, so none was compared.", "The gap in r²SCAN is typically 20 to 30% too narrow, by our tests."], "structure": {"cell": {"a": 6.065, "c": 6.173}, "sites": [["Na", "2a", 0, 0, 0], ["Ba", "2c", "1/3", "2/3", 0.25], ["Pt", "2d", "1/3", "2/3", 0.75], ["H", "6h", 0.8282, 0.6564, 0.25]], "relaxed_in": "r²SCAN", "before_relaxation": {"source": "a calculated one from the Alexandria database", "space_group": "P6_3/mmc", "cell": {"a": 6.06, "c": 6.264}, "sites": [["Na", "2a", 0, 0, 0], ["Ba", "2c", "1/3", "2/3", 0.25], ["Pt", "2d", "1/3", "2/3", 0.75], ["H", "6h", 0.8296, 0.6592, 0.25]]}}, "values": {"formation_energy_eV_per_atom": -0.551, "energy_above_hull_meV_per_atom": 30, "cohesive_energy_eV_per_atom": 3.18, "band_gap_eV": 1.38, "gap_is_direct": false, "least_direct_gap_eV": 1.99, "density_g_per_cm3": 6.05, "volume_Å3_per_atom": 16.39, "magnetic_order": "none", "formation_energy_with_spin_orbit_eV_per_atom": -0.538, "band_gap_with_spin_orbit_eV": 1.38, "least_direct_gap_with_spin_orbit_eV": 1.84, "dimensions_of_bonding": 3, "is_polar": false, "nearest_neighbours_Å": {"Pt–H": 1.7, "Na–H": 2.37, "Ba–H": 3.03}, "neighbours": {"Na": "6 H at 2.37 Å [NaH₆ octahedron, angles 82 to 98°]", "Ba": "12 H (6 at 3.03 and 6 at 3.52 Å) and 5 Pt (2 at 3.09 and 3 at 3.50 Å, the nearest two 180° apart) [distorted BaH₁₂ anticuboctahedron]", "Pt": "3 H at 1.70 Å [PtH₃ trigonal plane]", "H": "1 Pt at 1.70 Å, 2 Na at 2.37 Å and 4 Ba (2 at 3.03 and 2 at 3.52 Å)"}, "shortest_distances_of_other_pairs_Å": {"Na–Na": 3.09, "Na–Ba": 3.83, "Na–Pt": 3.83}, "lowest_mixture_of_other_formulas": [{"formula": "Ba2PtH6", "space_group": "Cmce", "share_of_atoms": 0.45, "formation_energy_eV_per_atom": -0.671, "structure_is_from": "the Materials Project"}, {"formula": "NaH", "space_group": "Fm-3m", "share_of_atoms": 0.267, "formation_energy_eV_per_atom": -0.288, "structure_is_from": "the Materials Project"}, {"formula": "Ba2Pt3", "space_group": "Cmce", "share_of_atoms": 0.167, "formation_energy_eV_per_atom": -0.903, "structure_is_from": "OQMD"}, {"formula": "Na2PtH4", "space_group": "I4/mmm", "share_of_atoms": 0.117, "formation_energy_eV_per_atom": -0.448, "structure_is_from": "the Materials Project"}], "energy_above_that_mixture_meV_per_atom": 30}, "notes_on_the_results": {"notes": ["Through its 6 H, Na shares faces with 2 Na and 6 Ba, and corners with 6 Ba and 6 Pt. Through its 12 H, Ba shares faces with 6 Na, 8 Ba and 2 Pt, edges with 3 Pt, and corners with 6 Na and 6 Ba. Through its 3 H, Pt shares faces with 2 Ba, edges with 3 Ba, and corners with 6 Na.", "No moments survive from a start with parallel spins.", "The band gap is indirect, from M to a point near k = (0, 0, 0.36). The least direct gap lies at a point near k = (0.49, 0, 0.41). Here k is in the reciprocal axes of the conventional cell."]}, "run_times": {"relaxation_and_ground_state": ["The learned potential PET-MAD, first guess at the structure, which DFT may not use (12 atoms): 11 s on 4 vCPUs (Intel Xeon).", "Our DFT code, r²SCAN single point, 3 runs (12 atoms): from 10 s (4×4×4 k-mesh) to 12 s (6×6×6 k-mesh) on 4 vCPUs (Intel Xeon), summing to 34 s.", "Our DFT code, r²SCAN relaxation (12 atoms, 4×4×4 k-mesh, 6 steps): 13 s on 4 vCPUs (Intel Xeon).", "Our DFT code, r²SCAN single point with band energies, 3 runs (12 atoms, 4×4×4 k-mesh): from 9 s (bands at 21 k-points) to 24 s (bands at 45 k-points) on 4 vCPUs (Intel Xeon), summing to 48 s.", "Our DFT code, r²SCAN+SOC single point with band energies (12 atoms, 4×4×4 k-mesh, bands at 11 k-points): 8 s on 16 vCPUs (Intel Xeon).", "Together these used 9.2 vCPU-minutes."]}}